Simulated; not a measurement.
{"material": "amorphous B₅₇N₄₃ at 2.684 g/cm³", "family": "covalent amorphous films", "design": {"base": "B", "second": "N", "second_percent": 43, "third": null, "third_percent": 0, "fourth": null, "fourth_percent": 0, "packing": 78}, "nominal_atomic_percent": {"B": 57.0, "N": 43.0}, "method": "One cell of this glass, which learned potentials quenched from the melt and DFT then relaxed. One cell's values scatter about the glass's. Springs hindered gas molecules from forming while it was hot, and where there is Si they also hinder any O from bonding to C or H. The density is an input. So fast a quench leaves far more dangling bonds than a real film has, and the composition may really crystallise or unmix. VASP then calculated the cells in r²SCAN+rVV10 at one k-point, without spin. A cell counts as relaxed if no force is over 0.15 eV/Å. A learned potential proposes how the ions follow a strain or a field, and directions in which it slides are pinned. That can leave one cell's modulus a fifth too high. The moduli are Voigt's averages, an upper bound. Neighbours are counted within 0.4 Å of the sum of their covalent radii but not across four-membered rings, and their means are over the atoms other than hydrogen. The mean bond length averages each kind of bond's median, and leaves out bonds to hydrogen. The formation energy is from the elements' crystals and molecules, whose runs had their own cutoff and k-meshes, with no correction. The electrons' responses are plain r²SCAN's. The spectrum is of independent electrons on a finer mesh, with the empty bands raised by HSE06's shift. The index is at 633 nm, from ε∞ in a finite field, with that spectrum's dispersion. A defect's absorption can pull a cell's index below √ε∞.", "check_against_measurements": {"summary": "Against measurements on deposited films, at their measured densities, this method's mean error, and its root-mean-square error in a change, were: Young's modulus 15% high and 31% (9 cases, and 4 with no value); index 31% high and 76% (10 cases, and 7 with no value); dielectric constant κ 4% low and 23% (13 cases, and 1 with no value). Over amorphous materials of all sorts, they were 1% high and 2% for 50 bond lengths, and 1% high and 13% for 53 coordination numbers. The index did no better than predicting no change. No formation energy or thermal conductivity was compared.", "properties": {"Young's modulus": {"bar": "missed, with an error in a change of 31%, against a bar of 22% and 143% for predicting no change", "least_change_taken_as_resolved": "37%"}, "dielectric constant κ": {"bar": "missed, with an error in a change of 23%, against a bar of 15% and 40% for predicting no change", "least_change_taken_as_resolved": "27%"}, "mean bond length": {"bar": "missed, with an error in a change of 2.7% among films, against a bar of 2% and 22% for predicting no change", "least_change_taken_as_resolved": "4%"}, "mean coordination number": {"bar": "missed, with an error in a change of 13% (15% among films), against a bar of 10% and 69% for predicting no change", "least_change_taken_as_resolved": "17%"}}, "failed": {"refractive index": "an error in a change of 76%, against a bar of 3.5% and 18% for predicting no change"}}, "atoms_in_the_cell": {"B": 57, "N": 43}, "density_g_per_cm3": 2.684, "youngs_modulus_gpa": 368.036, "mean_coordination": 3.62, "mean_bond_length_angstrom": 1.552, "formation_energy_ev_per_atom": -0.716, "pressure_gpa": 3.598, "refractive_index": 2.538, "bulk_modulus_gpa": 224.82, "shear_modulus_gpa": 149.954, "electronic_dielectric_constant": 5.57, "hse06_gap_between_levels_at_gamma_ev": 1.353, "failures": ["It gave no ions' response. The learned potential, which proposes the ions' moves, kept sliding into other minima."], "structure_from_the_learned_potential": {"cubic_cell_side_angstrom": 9.101, "positions_angstrom": {"B": [[3.133, 0.691, 8.269], [3.04, 6.489, 6.606], [6.328, 1.119, 6.814], [4.72, 0.547, 6.168], [3.421, 4.412, 5.117], [1.524, 0.476, 6.509], [3.725, 5.519, 8.957], [4.262, 7.545, 3.528], [5.512, 1.558, 1.376], [1.918, 7.746, 8.669], [3.544, 2.311, 4.593], [7.546, 2.306, 0.099], [8.951, 8.743, 3.635], [3.525, 8.163, 6.045], [7.306, 5.532, 2.516], [6.255, 0.029, 5.499], [8.182, 3.26, 3.254], [5.201, 5.117, 6.467], [4.759, 5.577, 2.028], [4.6, 7.598, 7.947], [1.533, 4.228, 8.703], [7.497, 4.661, 5.829], [6.426, 6.454, 4.758], [1.137, 0.067, 1.73], [7.674, 6.207, 0.641], [4.983, 8.059, 4.991], [3.303, 0.172, 0.752], [2.119, 7.264, 2.213], [6.316, 7.398, 6.115], [1.245, 7.563, 5.418], [8.276, 4.479, 0.877], [8.442, 7.247, 8.642], [7.194, 8.776, 6.904], [8.766, 3.138, 7.423], [8.958, 1.875, 5.115], [7.897, 0.487, 1.576], [1.589, 2.993, 6.341], [4.182, 2.61, 6.986], [0.702, 5.357, 6.359], [3.716, 3.087, 0.064], [5.109, 8.065, 1.359], [7.304, 1.414, 5.201], [0.199, 6.477, 0.826], [6.705, 0.68, 3.739], [0.14, 0.627, 8.551], [1.477, 3.434, 3.951], [6.638, 9.1, 8.595], [6.148, 6.411, 8.867], [4.41, 0.991, 2.949], [3.454, 4.498, 2.846], [8.351, 6.58, 4.63], [5.795, 4.017, 1.039], [0.916, 4.81, 2.082], [6.67, 2.561, 3.796], [5.725, 4.053, 3.924], [6.37, 2.822, 6.88], [2.346, 9.062, 3.926]], "N": [[4.037, 1.79, 5.808], [0.65, 4.239, 0.647], [5.976, 4.749, 2.503], [8.068, 8.583, 8.06], [5.094, 5.405, 0.422], [2.169, 8.747, 5.475], [1.57, 0.098, 7.919], [2.853, 7.665, 3.418], [7.61, 3.587, 6.737], [8.635, 5.448, 5.547], [0.9, 1.723, 6.143], [7.317, 6.488, 3.634], [7.14, 3.589, 0.49], [0.031, 7.758, 4.707], [5.75, 1.588, 2.953], [0.195, 2.81, 4.061], [2.254, 8.305, 1.075], [7.74, 0.049, 2.917], [4.509, 0.341, 1.59], [3.29, 6.809, 8.251], [5.658, 6.504, 7.278], [6.161, 5.028, 5.208], [2.97, 4.342, 8.983], [0.729, 6.925, 8.666], [0.06, 0.396, 0.93], [5.218, 3.651, 7.03], [2.318, 3.423, 5.172], [3.355, 2.169, 8.067], [3.246, 1.211, 3.65], [3.796, 5.369, 6.038], [5.658, 7.938, 9.097], [8.473, 4.475, 2.485], [1.108, 6.317, 1.965], [4.201, 3.775, 4.011], [1.079, 0.159, 3.147], [6.815, 1.077, 0.643], [4.036, 8.885, 7.295], [0.938, 4.032, 7.242], [2.027, 4.191, 2.882], [4.822, 2.848, 0.94], [1.614, 6.42, 6.178], [4.867, 7.067, 2.278], [8.674, 2.032, 8.349]]}}, "structure_relaxed_by_dft": {"cubic_cell_side_angstrom": 9.101, "positions_angstrom": {"B": [[3.142, 0.719, 8.261], [3.043, 6.528, 6.576], [6.326, 1.12, 6.855], [4.695, 0.565, 6.209], [3.297, 4.439, 5.15], [1.557, 0.535, 6.513], [3.699, 5.523, 8.977], [4.273, 7.527, 3.509], [5.536, 1.532, 1.335], [1.996, 7.797, 8.65], [3.734, 2.26, 4.522], [7.57, 2.315, 0.145], [8.981, 8.716, 3.634], [3.518, 8.144, 6.035], [7.262, 5.339, 2.822], [6.2, 0.005, 5.445], [8.158, 3.192, 3.237], [5.171, 5.111, 6.475], [4.758, 5.566, 2.037], [4.601, 7.6, 7.938], [1.51, 4.275, 8.684], [7.468, 4.638, 5.857], [6.362, 6.453, 4.777], [1.141, 0.066, 1.733], [7.682, 6.168, 0.249], [5.0, 8.054, 4.95], [3.352, 0.169, 0.747], [2.135, 7.299, 2.224], [6.35, 7.392, 6.117], [1.249, 7.568, 5.412], [8.156, 4.578, 0.922], [8.579, 7.355, 8.55], [7.376, 8.845, 6.697], [8.756, 3.153, 7.461], [8.963, 1.806, 5.112], [7.89, 0.467, 1.581], [1.511, 3.09, 6.319], [4.152, 2.658, 6.993], [0.701, 5.362, 6.343], [3.704, 3.082, 0.064], [5.174, 8.036, 1.334], [7.525, 1.025, 5.477], [0.477, 6.161, 0.652], [6.705, 0.536, 3.794], [0.159, 0.648, 8.56], [1.415, 3.411, 3.928], [6.701, 0.031, 8.488], [6.104, 6.365, 8.788], [4.444, 0.971, 2.924], [3.405, 4.472, 2.845], [8.277, 6.61, 4.724], [5.761, 3.994, 1.031], [0.906, 4.872, 2.157], [6.559, 2.722, 3.592], [5.645, 4.035, 4.053], [6.338, 2.833, 6.969], [2.368, 9.06, 3.93]], "N": [[4.02, 1.828, 5.809], [0.571, 4.538, 0.607], [5.95, 4.7, 2.557], [8.132, 8.654, 8.013], [5.072, 5.379, 0.426], [2.169, 8.772, 5.474], [1.605, 0.137, 7.929], [2.87, 7.659, 3.423], [7.589, 3.581, 6.785], [8.604, 5.44, 5.583], [0.924, 1.777, 6.146], [7.295, 6.452, 3.648], [7.127, 3.599, 0.524], [0.055, 7.722, 4.673], [5.812, 1.559, 2.993], [0.146, 2.707, 3.996], [2.274, 8.341, 1.078], [7.736, 9.099, 2.927], [4.56, 0.321, 1.576], [3.307, 6.835, 8.301], [5.646, 6.507, 7.256], [6.124, 5.009, 5.23], [2.92, 4.346, 9.018], [0.805, 6.98, 8.623], [0.048, 0.357, 0.937], [5.199, 3.672, 7.087], [2.051, 3.698, 5.174], [3.333, 2.194, 8.073], [3.288, 1.209, 3.622], [3.765, 5.352, 6.057], [5.727, 7.927, 9.073], [8.458, 4.481, 2.517], [1.125, 6.351, 1.959], [4.115, 3.754, 4.065], [1.1, 0.166, 3.139], [6.837, 1.077, 0.638], [4.038, 8.899, 7.306], [0.913, 4.074, 7.299], [1.996, 4.129, 2.818], [4.81, 2.82, 0.956], [1.598, 6.445, 6.205], [4.887, 7.052, 2.259], [8.728, 2.083, 8.429]]}}, "run_times": ["melt and quenches on learned NEPs in LAMMPS, and an anneal on PET-MAD-S 1.6, 6 runs (100 atoms): 3,081 to 4,893 s each on 4 vCPUs (AMD EPYC, Intel Xeon).", "r²SCAN+rVV10 relaxation in VASP, 4 runs (100 atoms): 397 to 869 s each on 16 vCPUs (AMD EPYC, Intel Xeon).", "r²SCAN response to a field in VASP, 3 runs (100 atoms): 305 to 652 s each on 16 vCPUs (AMD EPYC, Intel Xeon).", "r²SCAN+rVV10 force constants in VASP, 2 runs (100 atoms): 678 to 828 s each on 16 vCPUs (AMD EPYC, Intel Xeon).", "r²SCAN+rVV10 elastic constants in VASP, 4 runs (100 atoms): 597 to 1,064 s each on 16 vCPUs (AMD EPYC, Intel Xeon).", "HSE06 levels in VASP, 3 runs (100 atoms): 60 to 88 s each on 16 vCPUs (AMD EPYC).", "r²SCAN optical spectrum in VASP, 3 runs (100 atoms): 262 to 373 s each on 16 vCPUs (AMD EPYC, Intel Xeon).", "r²SCAN+rVV10 force constants in VASP, with no result: 432 s on 16 vCPUs (AMD EPYC)."]}